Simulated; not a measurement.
{"fragment": "Ir(CH2CHCH2)(CH2CHCH)", "formula": "IrC6H9", "face": "Ir(211)", "about": "Part of a network of reactions for the thermal atomic layer deposition of Ir on itself. The slab was cut from the crystal at rev-vdW-DF2's lattice (a = 3.859 Å), and is 8.5 Å thick, with its lowest 50% of atoms held. It has (111) terraces three atoms wide, between (100) steps. In rev-vdW-DF2's tests of this slab with Cl, CO and an adatom, a finer k-mesh than the energies' moved an energy of adsorption by up to 0.008 eV (0.4%), a wider cell (where the site was the same) by 0.009 eV (0.5%), and more held layers by 0.02 eV (1.2%), where the percentages are of those energies' mean size.", "method": "Plane-wave PAW DFT. rev-vdW-DF2 made the structures and vibrations, from starts that learned potentials proposed, and r²SCAN+rVV10, optB88-vdW and RPBE are single points on those structures. optB88-vdW is close kin to rev-vdW-DF2, so their agreement shows little, and RPBE has no dispersion, so it binds large fragments too weakly. A star marks what is adsorbed. Each fragment is alone in its cell on a clean face, where a film that grows is crowded and rough. Energies are electronic, with no zero-point energy unless they say so. The slab is Ir72, with its lowest 36 atoms held, in a cell of 1.09 nm² by 25 Å, with a dipole correction. Its k-mesh is 2×2 shifted for structures and 3×3 shifted for energies, which are extrapolated from a Gaussian smearing of 0.2 eV. Each energy had a search for lower electronic states. rev-vdW-DF2's also tested for a magnet, and the other methods have spin only where it found one. Free molecules and solids were relaxed in rev-vdW-DF2 too, in cells and meshes of their own, and each method has one cutoff for them and the slab. Atoms count as bonded within 1.22 times the sum of their covalent radii plus 0.1 Å, and hollows of different stacking aren't told apart. Wavenumbers are with the slab held still, so by the reduced mass the stretch of a bond to one of its atoms is too low, by up to about half where that atom is much the lighter.", "search": "The learned potential PET-MAD relaxed 112 starts, which were made by docking it at random sites. It then tried 96 changes to the lowest. Another learned potential relaxed 144 more starts. DFT relaxed 5 of the proposed structures.", "known_errors": ["Against 9 binding energies of H, O and small molecules on Ru, Rh and Ir, derived from measurements, the mean absolute error was 0.33 eV (29% of the mean size) in rev-vdW-DF2, 0.49 (43%) in r²SCAN+rVV10, 0.33 (29%) in optB88-vdW and 0.29 (25%) in RPBE. In rev-vdW-DF2, all of them were too strong. RPBE's error is mostly that of NH₃ and two alkanes, which it binds too weakly or not at all. In rev-vdW-DF2, 7 differences between them of over 0.2 eV (0.61 on average) were 25% off, and 100% had the right sign. So rev-vdW-DF2 missed our pass mark (0.2 eV and 25%, with differences under 50% off and 85% right in sign). Trends between faces are barely tested. No measured case had a halogen, a precursor or a large ligand, or was on Mo or a compound.", "In all 26 whole reactions that were checked against tabulated enthalpies (of metal halides, carbonyls and RuO₄), all four methods put the way from the gaseous precursor to the film too far uphill, by a mean 1.6 to 1.9 eV a molecule (47% to 57% of the mean size). Their spread doesn't show this error, and how it's shared among the steps is unknown.", "A random 75 early fragments were searched again, about three times as hard and from another seed. In rev-vdW-DF2 that found a state over 0.1 eV lower (3% of a mean formation energy) in 6 of them, by at most 0.8 eV. The larger ones among them had had about 50 to 65 starts on PET-MAD, where later ones have 112."], "first_starts_that_became_something_else_on_PET-MAD": {"Ir(CH2CHCH)* + CH2CHCH2*": 2, "Ir(CH2CCH2)(CH2CHCH)* + H*": 2, "Ir(CH2CHCH)2* + H*": 2, "Ir(CH2CHCH2)* + CH2CHCH*": 1, "others": 3}, "formation_energy_eV": {"reaction": "Ir(solid) + 6 CH4(g) → Ir(CH2CHCH2)(CH2CHCH)* + 7.5 H2(g)", "rev-vdW-DF2": 3.38, "r²SCAN+rVV10": 3.58, "optB88-vdW": 3.47, "RPBE": 5.64, "range": "2.26 eV, 56% of their mean size (0.20 eV without RPBE)", "signs": "agree"}, "in_rev-vdW-DF2": {"bonded": "Ir to 5 Ir; C to 1 Ir (×4)", "bonds_to_the_slab_Å": {"Ir1–Ir(s)": [2.62, 2.69, 2.71, 2.75, 2.75], "C2–Ir(s)": [2.14], "C10–Ir(s)": [2.08], "C12–Ir(s)": [2.47], "C14–Ir(s)": [2.14]}, "own_bonds_Å": {"Ir1–C5": 2.2, "C2–C5": 1.49, "Ir1–C7": 2.18, "C5–C7": 1.42, "Ir1–C10": 2.08, "C10–C12": 1.44, "C12–C14": 1.45}, "bader_charge_e": -0.15, "bader_charges_e": {"Ir1": 0.26, "C2": -0.15, "C5": -0.07, "C7": -0.1, "C10": -0.24, "C12": -0.07, "C14": -0.11}, "work_function_eV": {"clean": 5.53, "with_it": 4.52}, "d_band_centre_of_the_bonded_atoms_when_clean_eV": -2.07, "largest_move_of_a_slab_atom_Å": 0.12, "wavenumbers_cm-1": "76 97 102 119 131 164 173 184 270 347 369 381 441 443 495 504 597 624 728 772 815 872 899 932 936 944 956 962 1058 1061 1138 1198 1211 1220 1308 1357 1378 1417 1452 2543 2952 2970 2978 2980 3013 3017 3059 3098", "poses_and_their_eV_above_it_on_the_structures_mesh": [["Ir to 5 Ir; C to 1 Ir (×4)", 0.0], ["Ir to 5 Ir; C to 1 Ir; C to 2 Ir", 0.12], ["Ir to 5 Ir; C to 1 Ir (×4)", 0.2], ["Ir to 5 Ir; C to 1 Ir (×3)", 0.21], ["Ir to 5 Ir; C to 1 Ir (×5)", 0.32]], "structure_Å": "Ir1 0.00 0.00 0.88; C2 0.98 -2.61 1.88; H3 1.83 -3.35 1.94; H4 0.26 -2.90 2.66; C5 1.48 -1.22 1.97; H6 2.46 -1.06 1.50; C7 0.99 -0.19 2.81; H8 0.29 -0.43 3.62; H9 1.63 0.67 3.00; C10 -1.73 -0.40 1.96; H11 -1.62 -1.24 2.67; C12 -2.99 0.28 2.12; H13 -3.71 -0.26 2.75; C14 -3.39 1.62 1.75; H15 -2.58 2.30 1.45; H16 -4.13 2.09 2.41; Ir(s) 1.22 -0.82 -1.40; Ir(s) -0.92 0.93 -1.39; Ir(s) 1.54 1.72 -0.62; Ir(s) -2.38 -0.95 0.07; Ir(s) -0.18 -2.63 0.08; Ir(s) -4.45 0.88 0.05"}, "run_times": ["a search for a fragment's poses with the learned potential PET-MAD (88 atoms): 1,225 s on 16 vCPUs (Intel Xeon).", "relaxations with a learned potential, and not DFT (88 atoms): 37 s on one shared H100.", "rev-vdW-DF2 relaxation of a slab, 6 runs (72 to 88 atoms): 37 to 295 s each on 16 vCPUs (AMD EPYC, Intel Xeon).", "rev-vdW-DF2 single point on a slab, with a search for lower electronic states, 3 runs (72 to 88 atoms): 23 to 580 s each on 16 vCPUs (AMD EPYC).", "r²SCAN+rVV10 single point on a slab, with a search for lower electronic states, 2 runs (72 to 88 atoms): 120 to 179 s each on 16 vCPUs (AMD EPYC).", "optB88-vdW single point on a slab, with a search for lower electronic states, 2 runs (72 to 88 atoms): 48 to 61 s each on 16 vCPUs (AMD EPYC).", "RPBE single point on a slab, with a search for lower electronic states, 2 runs (72 to 88 atoms): 37 to 197 s each on 16 vCPUs (AMD EPYC, Intel Xeon).", "rev-vdW-DF2 force constants of an adsorbate by finite differences in the DFT code, 3 runs (88 atoms): 528 to 971 s each on 16 vCPUs (AMD EPYC, Intel Xeon)."]}